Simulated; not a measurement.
{"formula": "Ba2TmNbO6", "space_group": "Fm-3m", "property": "surface energy and band edges", "of": {"face": "(1 1 0)", "termination": "2 O, with Ba2TmNbO2 at 1.41 Å beneath it as cut"}, "method": {"name": "r²SCAN on a slab, with HSE06 for the band edges that are marked so", "program": "our DFT code", "known_error": "In our tests on ten faces, ionisation energies were on average 0.4 eV off in HSE06 and 0.8 in r²SCAN, and up to 1.1 and 1.7 too low (MgO), and seven faces' affinities 0.3 and 0.4 eV off on average, and up to 0.9 and 1.2; the surface energy is untested."}, "notes": ["The band edges are the crystal's own, and leave out the face's states in the gap.", "The cut parts a slightly buckled plane of atoms, and a face that ends in the whole plane can have very different values.", "The cut breaks 24.1 Ba–O (2.97 Å) and 8.0 Tm–O (2.20 Å) bonds per nm², for the two new faces together.", "The band edges leave out the 4f levels of Tm, which may really lie in the gap and set the ionisation energy or the affinity.", "The slab is bare and stoichiometric. A learned potential (PET-OMat) chose its cut and starting positions, from which r²SCAN relaxed it, with its middle held. A reconstruction may have been missed.", "The remaining notes are on the crystal's structure and ground state.", "Tm is calculated as trivalent, with its 4f electrons held in the core, so their moment and levels are left out. Its PAW file is pslibrary's, regenerated with an added f projector that was set by agreement with VASP.", "Tm's empty 4f level may really lie below the conduction band, and narrow the gap.", "The gap in r²SCAN is usually too narrow, unless a real 4f level lies inside it."], "caution": "Some of these results are doubtful; see the notes after them.", "values": {"surface_energy_J_per_m2": 1.48, "ionisation_energy_eV": 6.04, "electron_affinity_eV": 2.51, "ionisation_energy_hse06_eV": 6.72, "electron_affinity_hse06_eV": 2.22, "gap_at_face_eV": 3.1, "filled_surface_states_above_valence_top_eV": 0.43, "tensile_surface_stress_averaged_over_directions_N_per_m": -0.1, "outer_atoms_move_out_from_slab_middle_A": {"O": -0.15}}, "structure": {"cell": {"a": 8.396}, "sites": [["Ba", "8c", 0.25, 0.25, 0.25], ["Tm", "4a", 0, 0, 0], ["Nb", "4b", 0.5, 0.5, 0.5], ["O", "24e", 0.2622, 0, 0]], "relaxed_in": "r²SCAN", "starting_structure": "a calculated one from the Materials Project", "slab": {"atoms": 60, "thickness_A": 17.8, "surface_cell": {"a": 5.94, "b": 8.4, "gamma": 90.0}}}, "ground_state": {"method": "r²SCAN", "program": "our DFT code", "energy_above_hull_meV_per_atom": 0, "magnetic_order_without_4f_moments": "none"}, "notes_on_the_results": {"notes": ["The surface stress isn't converged with thickness: a thinner slab gives -0.4 N/m."]}, "run_times": {"this_property": ["The learned potential PET-OMat, first guess at the structure, which DFT may not use (10 atoms): 13 s on 4 vCPUs (Intel Xeon).", "The learned potential PET-OMat, screening and relaxations of candidate slabs, 3 runs (at most 128 atoms): from 80 s (1 face) to 7.4 min (7 faces) on 16 vCPUs, summing to 10 min.", "Our DFT code, r²SCAN single point, 6 runs (cell with vacuum): from 21 s (50 atoms, 16 k-points) to 89 s (100 atoms, 8 k-points) on 16 vCPUs (Intel Xeon), summing to 4.1 min.", "Our DFT code, r²SCAN single point, 7 runs: from 10 s (10 atoms, 96 k-points) to 73 s (40 atoms, 12 k-points, cell with vacuum) on 4 vCPUs (Intel Xeon), summing to 3.7 min.", "Our DFT code, r²SCAN relaxation in a fixed cell, 6 runs (cell with vacuum): from 15 s (50 atoms, 9 k-points, 6 steps) to 1.7 min (100 atoms, 6 k-points, 9 steps) on 16 vCPUs, summing to 5.3 min.", "Our DFT code, r²SCAN single point with band energies, 3 runs (cell with vacuum): from 44 s (50 atoms, 16 k-points, bands at 17 k-points) to 2.3 min (100 atoms, 8 k-points, bands at 18 k-points) on 16 vCPUs (Intel Xeon), summing to 4.5 min.", "Our DFT code, r²SCAN single point with band energies (10 atoms, 4×4×4 k-mesh, bands at 1 k-point): 9 s on 4 vCPUs (Intel Xeon).", "Our DFT code, HSE06 single point, 4 runs: from 16 s (10 atoms, 4×4×4 k-mesh) to 46 min (60 atoms, 6 k-points, cell with vacuum) on 16 vCPUs, summing to 62 min.", "Together these used 23 vCPU-hours.", "These runs were for 3 cuts of its faces together."]}}